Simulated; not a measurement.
{"formula": "SrAl4O7", "space_group": "C2/c", "property": "refractive index and optical absorption", "method": {"name": "r²SCAN by independent particles, moved to HSE06's gap, without excitons, local fields, phonons or spin–orbit coupling", "program": "dft", "known_error": "In our tests on 54 crystals with direct gaps over 1.2 eV, it missed the refractive index measured below the gap by 3% on average, while Abbe numbers were about a quarter too high, and absorption near the edge was often only half the measured."}, "notes": ["The remaining notes are on the crystal's structure and ground state.", "The gap in r²SCAN is typically 20 to 30% too narrow, by our tests."], "structure": {"cell": {"a": 13.058, "b": 9.03, "c": 5.549, "beta": 106.17}, "sites": [["Sr", "4e", 0, 0.1894, 0.25], ["Al", "8f", 0.1214, 0.4402, 0.7654], ["Al", "8f", 0.1686, 0.0867, 0.7941], ["O", "4e", 0, 0.4749, 0.25], ["O", "8f", 0.119, 0.0377, 0.045], ["O", "8f", 0.1249, 0.259, 0.6704], ["O", "8f", 0.1903, 0.445, 0.097]], "relaxed_in": "r²SCAN", "starting_structure": "a measured one from the Crystallography Open Database"}, "values": {"refractive_index_at_long_wavelengths": 1.6, "electronic_permittivity": 2.56, "refractive_index_at_589_nm": 1.61, "refractive_index_at_589_nm_by_polarisation": {"at 23° from a": 1.6, "along b": 1.61, "at 39° from c": 1.62}, "birefringence_at_long_wavelengths": 0.02, "birefringence_at_589_nm": 0.02, "abbe_number": 65, "onset_of_direct_absorption_at_1_per_μm_eV": 6.23, "onset_above_band_gap_eV": 0.68, "onset_of_direct_absorption_at_10_per_μm_eV": 7.49, "direct_absorption_at_589_nm_per_μm": 0, "efficiency_of_an_ideal_solar_cell_0.5_μm_thick_by_direct_absorption_percent": 0.0}, "measured": ["Measured: refractive index 1.64 (at 589 nm, greatest principal value).", "Measured: refractive index 1.614 (at 589 nm, least principal value).", "Measured: refractive index 1.623 (at 589 nm, middle principal value)."], "ground_state": {"method": "r²SCAN", "program": "dft", "energy_above_hull_meV_per_atom": 12, "magnetic_order": "none"}, "notes_on_the_results": {"notes": ["Every transition is moved up by 1.07 eV, which makes the least direct gap 5.55 eV, as in HSE06. That is also its band gap.", "The transition across r²SCAN's least direct gap, at Γ, is weak: its Kane energy 2|p|²/m is 0.60 eV, as a mean over polarisations. The first transition at that point whose mean Kane energy is 1 eV or more lies 1.36 eV higher.", "Direct absorption that is under 1 per μm, but can still matter in a thick piece, begins at the least direct gap of 5.55 eV.", "Some polarisation reaches 1 per μm at 5.60 eV, and at 6.87 eV all of them do, a spread of 1.27 eV.", "Up to 13 eV, the mean ε₂, smoothed, has a peak of 3.0 at 10.8 eV.", "The onsets share the error of HSE06's gap. In our tests on crystals other than halides to which it gave 4 to 6 eV, HSE06 missed 14 measured band gaps by 0.4 eV on average, nearly always too narrow, and 28 edges of absorption by as much, either way."]}, "run_times": {"this_property": ["HSE06 single point (24 atoms, 24 k-points): 45 s on 16 vCPUs (AMD EPYC).", "r²SCAN single point with independent-particle optics, 2 runs (24 atoms, 60 k-points): 15 s (1 k-point for the optics, 51 empty bands) and 10 min (79 empty bands) on 4 vCPUs (AMD EPYC).", "Together these used 53 vCPU-minutes."]}}